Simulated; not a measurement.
{"material": "amorphous Ta₄₃Zr₂₈Y₂₄Hf₅ oxide", "family": "amorphous high-κ oxides", "design": {"base": "Ta", "second": "Hf", "second_percent": 5, "third": "Zr", "third_percent": 28, "fourth": "Y", "fourth_percent": 24, "nitrogen": 0}, "nominal_atomic_percent": {"Hf": 1.62, "O": 67.69, "Ta": 13.89, "Y": 7.75, "Zr": 9.05}, "method": "One cell of this glass, which learned potentials quenched from the melt and DFT then relaxed. One cell's values scatter about the glass's. Springs kept the hot anions from pairing. So fast a quench leaves more disorder than a real glass has, and the composition may really crystallise or unmix. VASP then calculated the cells in r²SCAN+rVV10 at one k-point, without spin. A cell counts as relaxed if no force is over 0.15 eV/Å. A learned potential proposes how the ions follow a strain or a field, and directions in which it slides are pinned. That can leave one cell's modulus a fifth too high. The moduli are Voigt's averages, an upper bound. Neighbours are counted within 1.32 times the cation's usual distance to its three nearest anions, and their means are over the cations. The mean bond length averages each kind of bond's median. The formation energy is from the elements' crystals and molecules, whose runs had their own cutoff and k-meshes, with no correction. The electrons' responses are plain r²SCAN's. The spectrum is of independent electrons on a finer mesh, with the empty bands raised by HSE06's shift. Tauc's line is fitted where α is 30,000 to 200,000 per cm, and no gap is given where it ends well below the cells' lowest transitions. The index is at 633 nm, from ε∞ in a finite field, with that spectrum's dispersion.", "check_against_measurements": {"summary": "Against measurements on dense films and bulk glasses of oxides and oxynitrides, this method's mean error, and its root-mean-square error in a change, were: density 1% low and 5% (45 cases); Young's modulus 18% low and 21% (29 cases); index 1% high and 3% (34 cases); dielectric constant κ 3% low and 37% (76 cases); Tauc gap 13% low and 23% (31 cases, and 1 with no value). Over amorphous materials of all sorts, they were 1% high and 2% for 50 bond lengths, and 1% high and 13% for 53 coordination numbers. No formation energy or thermal conductivity was compared.", "properties": {"density": {"bar": "met", "least_change_taken_as_resolved": "12%"}, "Young's modulus": {"bar": "missed, with an error in a change of 21% (23% among films), against a bar of 11% and 64% for predicting no change", "least_change_taken_as_resolved": "26%"}, "refractive index": {"bar": "missed, with an error in a change of 4.1% among films, against a bar of 3.5% and 19% for predicting no change", "least_change_taken_as_resolved": "7%"}, "dielectric constant κ": {"bar": "missed, with an error in a change of 37% (45% among films), against a bar of 15% and 90% for predicting no change", "least_change_taken_as_resolved": "57%"}, "Tauc gap": {"bar": "missed, with an error in a change of 23%, against a bar of 9% and 39% for predicting no change", "least_change_taken_as_resolved": "26%"}, "mean bond length": {"bar": "missed, with an error in a change of 2.7% among films, against a bar of 2% and 22% for predicting no change", "least_change_taken_as_resolved": "4%"}, "mean coordination number": {"bar": "missed, with an error in a change of 13% (15% among films), against a bar of 10% and 69% for predicting no change", "least_change_taken_as_resolved": "17%"}}}, "atoms_in_the_cell": {"Hf": 1, "O": 67, "Ta": 14, "Y": 8, "Zr": 9}, "density_g_per_cm3": 7.051, "youngs_modulus_gpa": 100.088, "mean_coordination": 6.562, "mean_bond_length_angstrom": 2.144, "formation_energy_ev_per_atom": -3.436, "static_dielectric_constant": 22.144, "refractive_index": 2.131, "tauc_gap_ev": 4.948, "bulk_modulus_gpa": 97.233, "shear_modulus_gpa": 37.671, "electronic_dielectric_constant": 4.382, "hse06_gap_between_levels_at_gamma_ev": 4.986, "failures": [], "structure_from_the_learned_potential": {"cubic_cell_side_angstrom": 10.863, "positions_angstrom": {"Hf": [[10.292, 7.989, 0.994]], "O": [[3.242, 4.841, 10.318], [1.163, 10.259, 1.947], [1.524, 9.139, 8.645], [2.279, 9.433, 5.563], [5.038, 10.773, 4.814], [9.613, 7.203, 2.912], [6.646, 8.78, 10.056], [6.158, 2.197, 8.361], [1.36, 3.992, 7.694], [0.584, 5.116, 4.057], [10.602, 10.701, 10.594], [1.103, 1.312, 8.647], [1.981, 6.554, 5.788], [4.482, 7.336, 4.525], [1.579, 2.156, 5.763], [4.177, 8.043, 9.717], [8.092, 10.387, 5.201], [3.281, 1.268, 3.175], [10.071, 3.06, 5.072], [6.959, 6.852, 3.343], [3.419, 9.44, 3.386], [6.789, 7.228, 8.049], [7.057, 3.863, 1.069], [3.842, 3.542, 7.765], [2.417, 6.523, 8.186], [9.859, 3.815, 1.97], [0.463, 5.842, 9.769], [5.565, 1.656, 2.255], [1.317, 8.218, 0.293], [7.316, 4.881, 6.688], [3.826, 8.545, 7.18], [4.589, 2.711, 0.064], [3.873, 6.673, 1.159], [10.433, 9.89, 4.2], [4.345, 4.279, 2.218], [9.792, 3.087, 7.858], [8.816, 5.346, 4.565], [0.379, 1.605, 3.393], [8.225, 1.845, 5.834], [1.964, 3.549, 2.552], [6.069, 2.961, 5.891], [1.204, 7.735, 3.452], [6.584, 6.42, 0.609], [8.516, 10.169, 8.285], [8.945, 9.414, 1.44], [4.164, 10.327, 0.982], [8.467, 1.232, 2.823], [10.403, 0.403, 6.45], [4.736, 5.557, 6.663], [8.628, 7.832, 5.482], [8.832, 1.665, 0.231], [2.192, 1.745, 0.658], [10.276, 5.78, 6.773], [1.296, 5.842, 1.363], [6.777, 0.534, 0.249], [5.688, 10.48, 8.256], [0.078, 8.264, 6.434], [2.769, 4.25, 5.011], [9.264, 8.173, 10.095], [8.781, 5.232, 9.13], [0.388, 3.346, 10.494], [6.167, 9.546, 2.628], [9.271, 6.096, 0.727], [5.983, 8.818, 6.249], [3.458, 0.744, 9.379], [5.963, 4.851, 9.288], [7.345, 3.671, 3.558]], "Ta": [[1.391, 9.544, 3.62], [5.503, 8.603, 8.392], [1.864, 8.158, 7.172], [0.32, 1.974, 7.182], [1.044, 3.255, 4.262], [7.417, 2.038, 1.457], [10.778, 4.816, 0.684], [7.975, 3.664, 5.308], [4.246, 9.006, 5.268], [10.416, 4.86, 8.313], [4.745, 10.812, 2.755], [3.51, 2.553, 1.846], [5.722, 3.96, 7.613], [2.877, 5.07, 6.722]], "Y": [[10.822, 1.585, 1.19], [5.316, 8.291, 0.916], [8.145, 8.877, 3.452], [2.76, 5.841, 3.156], [2.509, 2.852, 9.517], [6.431, 0.752, 6.383], [6.604, 6.745, 5.632], [1.972, 10.33, 10.495]], "Zr": [[5.129, 4.877, 0.37], [2.451, 6.714, 10.343], [10.456, 6.702, 4.885], [9.285, 9.48, 6.604], [7.773, 6.781, 9.852], [5.299, 1.038, 9.773], [9.584, 0.987, 4.504], [8.101, 5.451, 2.563], [8.677, 10.339, 10.345]]}}, "structure_relaxed_by_dft": {"cubic_cell_side_angstrom": 10.778, "positions_angstrom": {"Hf": [[10.254, 7.892, 0.99]], "O": [[3.165, 4.806, 10.294], [1.104, 10.201, 1.87], [1.504, 8.986, 8.581], [2.252, 9.379, 5.503], [4.994, 10.736, 4.782], [9.529, 7.108, 2.884], [6.617, 8.74, 9.982], [6.145, 2.207, 8.368], [1.361, 3.92, 7.612], [0.56, 5.051, 4.018], [10.47, 10.66, 10.48], [1.121, 1.234, 8.601], [1.982, 6.489, 5.674], [4.407, 7.283, 4.427], [1.615, 2.082, 5.717], [4.163, 7.96, 9.619], [8.003, 10.291, 5.183], [3.238, 1.33, 3.174], [10.032, 3.003, 5.061], [6.874, 6.778, 3.317], [3.382, 9.435, 3.312], [6.809, 7.198, 7.961], [6.958, 3.933, 1.074], [3.835, 3.515, 7.698], [2.408, 6.418, 8.078], [9.737, 3.768, 1.982], [0.455, 5.805, 9.723], [5.531, 1.724, 2.253], [1.336, 8.209, 0.283], [7.302, 4.81, 6.675], [3.802, 8.475, 7.094], [4.553, 2.718, 0.073], [3.847, 6.659, 1.152], [10.283, 9.763, 4.141], [4.246, 4.287, 2.247], [9.724, 2.991, 7.83], [8.681, 5.278, 4.532], [0.432, 1.497, 3.412], [8.204, 1.807, 5.873], [1.811, 3.539, 2.4], [6.03, 2.93, 5.823], [1.185, 7.734, 3.423], [6.551, 6.431, 0.646], [8.361, 10.107, 8.219], [8.859, 9.284, 1.408], [4.198, 10.363, 0.919], [8.47, 1.109, 2.773], [10.351, 0.318, 6.411], [4.725, 5.504, 6.581], [8.541, 7.737, 5.436], [8.746, 1.788, 0.22], [2.159, 1.709, 0.625], [10.209, 5.686, 6.735], [1.242, 5.949, 1.397], [6.774, 0.535, 0.344], [5.609, 10.414, 8.207], [0.064, 8.172, 6.36], [2.766, 4.175, 4.914], [9.234, 8.09, 9.985], [8.683, 5.13, 9.079], [0.378, 3.334, 10.378], [6.105, 9.484, 2.653], [9.21, 6.005, 0.705], [5.943, 8.754, 6.174], [3.452, 0.752, 9.272], [5.884, 4.905, 9.24], [7.39, 3.465, 3.445]], "Ta": [[1.35, 9.552, 3.569], [5.481, 8.537, 8.295], [1.85, 8.063, 7.07], [0.349, 1.906, 7.127], [1.067, 3.203, 4.216], [7.414, 2.111, 1.519], [10.749, 4.763, 0.737], [7.902, 3.581, 5.257], [4.21, 8.956, 5.186], [10.325, 4.764, 8.29], [4.738, 0.024, 2.737], [3.447, 2.574, 1.803], [5.727, 3.939, 7.602], [2.868, 4.998, 6.651]], "Y": [[10.716, 1.547, 1.205], [5.274, 8.28, 0.922], [8.079, 8.804, 3.421], [2.722, 5.896, 3.178], [2.508, 2.834, 9.424], [6.391, 0.726, 6.384], [6.56, 6.65, 5.57], [1.905, 10.303, 10.34]], "Zr": [[5.072, 4.907, 0.417], [2.43, 6.707, 10.237], [10.353, 6.623, 4.848], [9.174, 9.359, 6.585], [7.729, 6.723, 9.783], [5.265, 1.003, 9.789], [9.507, 0.939, 4.491], [8.023, 5.396, 2.494], [8.555, 10.247, 10.28]]}}, "run_times": ["melt and quench on the learned potential PET-MAD-S 1.6 (with VASP's single points, to correct its pressure), 6 runs (99 to 102 atoms): 7,761 to 8,433 s each on 4 vCPUs (AMD EPYC).", "r²SCAN+rVV10 relaxation in VASP, 6 runs (99 to 102 atoms): 374 to 1,901 s each on 16 vCPUs (AMD EPYC, Intel Xeon).", "r²SCAN response to a field in VASP, 4 runs (99 to 102 atoms): 1,719 to 2,940 s each on 16 vCPUs (AMD EPYC, Intel Xeon).", "r²SCAN+rVV10 force constants in VASP, 4 runs (99 to 102 atoms): 494 to 948 s each on 16 vCPUs (AMD EPYC, Intel Xeon).", "r²SCAN+rVV10 elastic constants in VASP, 6 runs (99 to 102 atoms): 840 to 1,404 s each on 16 vCPUs (AMD EPYC, Intel Xeon).", "HSE06 levels in VASP, 4 runs (99 to 102 atoms): 278 to 382 s each on 16 vCPUs (AMD EPYC, Intel Xeon).", "r²SCAN optical spectrum in VASP, 4 runs (99 to 102 atoms): 742 to 1,134 s each on 16 vCPUs (AMD EPYC, Intel Xeon)."]}